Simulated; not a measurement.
{"material": "amorphous SiO₂/largely crystalline HfO₂ with an oxide layer of 75% Ac and 25% Pm", "family": "dipole layers between amorphous silica and largely crystalline hafnia", "design": {"dopant": "Ac", "codopant": "Pm", "share": 25}, "added_cations_1e14_per_cm2": {"Ac": 5.44, "Pm": 1.81}, "method": "Learned potentials made this structure. NEP89 quenched the two films, and PET-MAD relaxed them, and then, with every mass set to 25 u, melted the middle of the stack at 5000 K, held it at 3200 K for 4.5 ps, cooled it to 1400 K in 9 ps and then to 100 K, and relaxed it. r²SCAN in our DFT code at 500 eV (PAW, Γ point, dipole correction) then relaxed it for up to 12 steps, towards 0.12 eV/Å. Atoms tagged 0 stayed where the potentials put them, and those tagged 2 moved as one body. The undoped stacks' and crystalline oxides' values were calculated beforehand in our DFT code, with the same PAW files. A threshold shift is the vacuum step of a blank, which is the same stack with a layer of HfO₂, less this stack's. The learned potential is poor for open 4f shells, so it melted La in place of Pm, and only the DFT relaxation tells the two apart. There Pm is trivalent, with its 4f electrons held in the core, so their levels are left out of the gap.", "check_against_measurements": "This method missed its check: for six elements, differences between mean shifts were 0.32 V off, where 0.25 was allowed and predicting no change gives 0.44. That supports a large change's direction, and not its size. The other quantities are unchecked. No measured shift was compared for Ac. No measured shift was compared for Pm.", "limits": "There is no silicon channel, gate metal or fixed charge, and the layer was put at the interface by hand. The potentials have no explicit long-range electrostatics. PET-MAD's energies favour large dipoles more than r²SCAN's do, so it probably exaggerates differences between layers. The slab's free faces can set its gap. The melt's height is fixed by an assumed volume for each oxide, which the added thickness mostly repeats.", "note": "This is one small glass. Its step scatters from glass to glass by 0.6 to 1.2 V, depending on the layer, so only the mean of many is a prediction. A state's shares are as our DFT code divides it among the atoms, and another division would give other shares.", "caution": "Some of these results are doubtful; see the notes after them.", "zero_of_the_shifts": "The blank only adds HfO₂ to HfO₂, which should shift nothing, yet its vacuum step lies 0.26 ± 0.05 V from that of the stack with no layer, for an unknown cause. So the zero of these shifts is unsure by about that much, and those from the blank were mostly more negative than the measured ones.", "threshold_shift_of_all_cells_V": {"mean": -0.536, "standard_error": 0.059, "cells": 127, "mean_from_the_stack_with_no_layer": -0.267}, "r2SCAN": {"vacuum_step_hafnia_less_silica_eV": -1.637, "slab_gap_eV": 4.12, "highest_filled_state_shares": {"O": 0.93, "Si": 0.03, "Hf": 0.0, "Ac": 0.03, "Pm": 0.0}, "lowest_empty_state_shares": {"O": 0.4, "Si": 0.0, "Hf": 0.59, "Ac": 0.01, "Pm": 0.0}, "threshold_shift_V": 0.175, "largest_force_left_eV_per_angstrom": 0.082, "dopants": {"Ac": {"effective_coordination_number": 5.88, "oxygen_bond_angstrom": 2.535, "share_of_its_oxygens_on_Si": 0.45, "share_of_its_oxygens_on_Hf": 0.65}, "Pm": {"effective_coordination_number": 4.87, "oxygen_bond_angstrom": 2.342, "share_of_its_oxygens_on_Si": 0.27, "share_of_its_oxygens_on_Hf": 0.82}}, "Si_O_Si_bridges": 41, "oxygens_on_one_Si": 14, "O_O_bonds": 0}, "structure_from_the_learned_potentials": {"cell_angstrom": [10.5, 10.5, 30.0], "elements": "O Si O O O O O O O O O O O Si Si Si O O Si Si O O O O Si Si O Si Si O Si O Si O O O O Si O Si Si O O O Si O O O O O Si O O O O O O O Si O Si O Si O O Si Si Si Si O O O Hf O O Hf Hf O O O O O O O O O O O O Hf O O O Hf O Hf O O O O O O Hf O Hf O O Hf Hf Hf O O Hf O O O Hf Hf O O O O Hf O Hf Hf O Hf O Hf O Hf O O Hf Hf O O O Hf O O O Hf Ac Ac Ac O Pm O O O O O O O Pm Ac O Ac O Ac O O", "tags": "01100111000100001100110111110001100100111000001010010110000111100011001111121122222111212221111211212221112211212222112211212122112221122211121211111111111111111111", "positions_angstrom": [[9.02, 7.674, 6.255], [4.429, 7.752, 14.281], [1.413, 6.746, 10.909], [6.569, 7.898, 8.865], [5.704, 0.952, 7.907], [3.782, 7.81, 10.59], [3.486, 5.605, 11.988], [2.545, 1.547, 10.174], [7.184, 9.766, 6.317], [5.627, 4.313, 5.689], [6.888, 3.154, 7.574], [2.114, 1.624, 12.801], [9.786, 10.264, 6.214], [10.114, 6.482, 6.593], [3.222, 9.884, 6.535], [6.782, 3.162, 5.945], [8.996, 8.4, 18.936], [5.182, 7.277, 12.894], [4.653, 4.762, 6.955], [9.652, 3.538, 6.229], [5.76, 6.075, 10.645], [1.095, 5.548, 13.176], [3.261, 10.345, 8.087], [5.816, 2.694, 9.956], [4.531, 6.722, 11.519], [2.258, 7.809, 9.963], [1.821, 9.414, 10.002], [1.644, 8.55, 14.987], [9.175, 4.836, 8.851], [6.327, 1.685, 5.455], [5.993, 0.391, 6.383], [7.292, 10.071, 10.346], [6.689, 9.459, 14.424], [0.166, 2.249, 6.088], [3.303, 5.57, 6.53], [9.608, 3.843, 13.318], [5.41, 5.811, 7.92], [2.508, 6.942, 6.947], [6.017, 1.123, 12.114], [5.726, 2.658, 11.568], [7.837, 8.709, 9.601], [2.224, 7.022, 8.54], [3.272, 8.268, 6.455], [9.987, 6.098, 8.185], [8.67, 9.215, 6.745], [1.891, 0.118, 5.914], [8.508, 7.757, 10.689], [4.352, 3.371, 7.791], [8.597, 0.937, 12.347], [10.084, 5.055, 5.783], [0.534, 0.724, 6.617], [9.653, 4.544, 10.34], [1.067, 7.062, 6.236], [6.943, 0.377, 15.116], [6.718, 3.653, 12.324], [8.748, 9.251, 8.367], [8.274, 3.358, 5.374], [9.363, 3.619, 7.813], [5.638, 2.512, 8.38], [4.157, 2.842, 11.964], [7.302, 0.123, 11.849], [0.309, 8.564, 14.123], [1.884, 5.428, 11.779], [4.597, 10.316, 5.815], [0.81, 0.624, 8.247], [6.348, 6.304, 9.12], [2.619, 2.492, 11.532], [10.384, 5.007, 14.111], [2.168, 0.381, 9.137], [7.698, 5.417, 9.115], [7.429, 8.346, 15.312], [1.816, 3.879, 11.244], [0.179, 4.715, 17.514], [2.861, 8.001, 14.014], [0.114, 6.365, 19.506], [2.056, 0.752, 24.194], [1.62, 5.397, 20.466], [6.916, 3.336, 20.881], [3.805, 7.151, 24.625], [3.805, 9.958, 24.566], [7.304, 9.96, 24.574], [7.307, 1.902, 24.624], [3.806, 4.709, 24.571], [7.328, 4.646, 15.826], [2.15, 8.342, 18.93], [7.312, 8.586, 21.018], [9.046, 4.756, 22.618], [1.713, 7.704, 16.384], [9.054, 7.477, 22.81], [9.055, 0.755, 24.196], [5.554, 10.004, 22.612], [5.04, 9.291, 14.523], [6.914, 6.111, 20.386], [5.531, 9.36, 20.412], [9.71, 6.612, 17.032], [2.056, 6.003, 24.198], [5.235, 4.793, 18.442], [1.982, 10.17, 15.249], [9.045, 10.004, 22.612], [0.24, 2.711, 17.735], [7.304, 4.711, 24.579], [5.555, 4.755, 22.617], [5.557, 0.754, 24.198], [5.518, 9.013, 18.493], [5.303, 5.014, 20.499], [3.568, 5.973, 20.337], [3.805, 1.899, 24.624], [0.306, 3.34, 23.098], [2.229, 9.777, 20.35], [8.324, 6.465, 19.117], [2.053, 4.751, 22.616], [4.054, 0.48, 20.391], [3.808, 8.589, 23.095], [2.056, 2.225, 22.806], [5.556, 7.476, 22.813], [2.053, 10.0, 22.611], [6.217, 3.451, 17.173], [8.997, 9.641, 20.539], [0.303, 9.959, 24.564], [0.306, 7.151, 24.624], [5.242, 2.171, 18.556], [1.657, 0.601, 18.975], [0.306, 8.588, 23.094], [3.802, 8.555, 21.009], [7.306, 3.345, 23.101], [0.416, 8.094, 17.961], [7.307, 7.153, 24.626], [3.806, 3.34, 23.098], [0.645, 3.668, 20.807], [0.746, 0.983, 16.637], [0.307, 1.9, 24.623], [9.054, 6.005, 24.201], [5.558, 2.227, 22.812], [5.326, 2.728, 15.603], [8.017, 6.502, 15.897], [5.557, 6.004, 24.202], [9.056, 2.228, 22.81], [0.304, 4.709, 24.569], [9.319, 0.522, 19.262], [5.527, 1.873, 20.481], [9.204, 6.154, 14.223], [2.056, 7.474, 22.808], [1.949, 4.804, 18.502], [7.305, 8.594, 23.098], [8.288, 5.655, 11.815], [7.934, 2.556, 14.41], [4.217, 7.046, 17.823], [4.766, 6.85, 15.533], [2.824, 2.512, 18.737], [6.921, 0.456, 20.191], [10.305, 9.75, 17.077], [0.422, 4.576, 15.566], [7.128, 9.363, 12.879], [8.83, 4.618, 18.44], [2.595, 1.863, 16.49], [7.717, 2.168, 17.335], [3.842, 1.268, 14.716], [9.102, 2.73, 19.826], [7.068, 6.833, 17.647], [0.212, 0.104, 13.045], [10.109, 1.295, 15.058], [7.627, 10.275, 17.489], [4.048, 3.313, 20.913], [0.363, 9.019, 20.951]]}, "structure_after_r2SCAN": {"cell_angstrom": [10.5, 10.5, 30.0], "elements": "O Si O O O O O O O O O O O Si Si Si O O Si Si O O O O Si Si O Si Si O Si O Si O O O O Si O Si Si O O O Si O O O O O Si O O O O O O O Si O Si O Si O O Si Si Si Si O O O Hf O O Hf Hf O O O O O O O O O O O O Hf O O O Hf O Hf O O O O O O Hf O Hf O O Hf Hf Hf O O Hf O O O Hf Hf O O O O Hf O Hf Hf O Hf O Hf O Hf O O Hf Hf O O O Hf O O O Hf Ac Ac Ac O Pm O O O O O O O Pm Ac O Ac O Ac O O", "tags": "01100111000100001100110111110001100100111000001010010110000111100011001111121122222111212221111211212221112211212222112211212122112221122211121211111111111111111111", "positions_angstrom": [[9.02, 7.674, 6.255], [4.35, 7.76, 14.214], [1.396, 6.749, 10.901], [6.569, 7.898, 8.865], [5.704, 0.952, 7.907], [3.772, 7.814, 10.566], [3.457, 5.6, 11.945], [2.534, 1.543, 10.177], [7.184, 9.766, 6.317], [5.627, 4.313, 5.689], [6.888, 3.154, 7.574], [2.179, 1.621, 12.813], [9.786, 10.264, 6.214], [10.114, 6.482, 6.593], [3.222, 9.884, 6.535], [6.782, 3.162, 5.945], [8.927, 8.273, 18.887], [5.147, 7.279, 12.861], [4.653, 4.762, 6.955], [9.652, 3.538, 6.229], [5.745, 6.065, 10.628], [1.072, 5.521, 13.164], [3.261, 10.345, 8.087], [5.849, 2.712, 9.94], [4.511, 6.713, 11.49], [2.244, 7.808, 9.965], [1.809, 9.415, 9.987], [1.563, 8.492, 14.88], [9.175, 4.836, 8.851], [6.327, 1.685, 5.455], [5.993, 0.391, 6.383], [7.216, 10.103, 10.261], [6.612, 9.394, 14.306], [0.166, 2.249, 6.088], [3.303, 5.57, 6.53], [9.642, 3.741, 13.272], [5.41, 5.811, 7.92], [2.508, 6.942, 6.947], [5.957, 1.139, 12.073], [5.707, 2.686, 11.55], [7.815, 8.725, 9.592], [2.224, 7.022, 8.54], [3.272, 8.268, 6.455], [9.987, 6.098, 8.185], [8.67, 9.215, 6.745], [1.891, 0.118, 5.914], [8.501, 7.801, 10.684], [4.352, 3.371, 7.791], [8.53, 0.912, 12.272], [10.084, 5.055, 5.783], [0.534, 0.724, 6.617], [9.676, 4.536, 10.323], [1.067, 7.062, 6.236], [7.002, 0.257, 15.035], [6.701, 3.666, 12.313], [8.748, 9.251, 8.367], [8.274, 3.358, 5.374], [9.363, 3.619, 7.813], [5.638, 2.512, 8.38], [4.145, 2.913, 11.884], [7.224, 0.126, 11.774], [0.236, 8.547, 14.009], [1.853, 5.419, 11.763], [4.597, 10.316, 5.815], [0.81, 0.624, 8.247], [6.348, 6.304, 9.12], [2.622, 2.507, 11.527], [10.38, 4.904, 14.088], [2.168, 0.381, 9.137], [7.698, 5.417, 9.115], [7.29, 8.187, 15.119], [1.783, 3.865, 11.231], [0.117, 4.609, 17.477], [2.79, 7.994, 13.892], [0.069, 6.21, 19.351], [1.912, 0.709, 24.089], [1.553, 5.267, 20.353], [6.731, 3.283, 20.779], [3.661, 7.108, 24.521], [3.661, 9.914, 24.462], [7.16, 9.916, 24.469], [7.163, 1.858, 24.52], [3.662, 4.665, 24.467], [7.176, 4.551, 15.777], [2.01, 8.23, 18.839], [7.161, 8.547, 20.926], [8.902, 4.712, 22.513], [1.621, 7.612, 16.258], [8.91, 7.433, 22.706], [8.911, 0.711, 24.092], [5.41, 9.96, 22.508], [4.948, 9.317, 14.453], [6.817, 6.052, 20.3], [5.395, 9.325, 20.296], [9.601, 6.5, 16.94], [1.912, 5.959, 24.094], [5.172, 4.753, 18.339], [1.919, 10.091, 15.228], [8.9, 9.96, 22.507], [0.167, 2.616, 17.717], [7.159, 4.667, 24.475], [5.41, 4.711, 22.512], [5.413, 0.71, 24.093], [5.379, 8.955, 18.401], [5.212, 4.946, 20.372], [3.482, 5.923, 20.259], [3.661, 1.856, 24.519], [0.162, 3.296, 22.994], [2.092, 9.678, 20.226], [8.214, 6.359, 18.998], [1.909, 4.707, 22.511], [3.875, 0.435, 20.3], [3.663, 8.545, 22.99], [1.912, 2.181, 22.702], [5.412, 7.432, 22.708], [1.909, 9.956, 22.506], [6.045, 3.329, 17.066], [8.873, 9.547, 20.435], [0.159, 9.915, 24.459], [0.162, 7.108, 24.519], [4.979, 2.135, 18.46], [1.534, 0.462, 18.822], [0.162, 8.544, 22.989], [3.678, 8.508, 20.91], [7.162, 3.301, 22.996], [0.299, 7.981, 17.809], [7.163, 7.109, 24.522], [3.662, 3.296, 22.993], [0.498, 3.577, 20.733], [0.667, 0.879, 16.613], [0.163, 1.856, 24.518], [8.91, 5.962, 24.097], [5.414, 2.183, 22.707], [5.238, 2.536, 15.485], [7.895, 6.39, 15.8], [5.412, 5.96, 24.097], [8.912, 2.184, 22.705], [0.16, 4.666, 24.464], [9.211, 0.392, 19.14], [5.344, 1.818, 20.358], [9.171, 6.026, 14.217], [1.911, 7.43, 22.704], [1.926, 4.626, 18.434], [7.161, 8.55, 22.993], [8.296, 5.651, 11.814], [7.874, 2.493, 14.344], [4.045, 6.961, 17.733], [4.659, 6.84, 15.458], [2.659, 2.386, 18.669], [6.767, 0.427, 20.088], [10.176, 9.628, 16.963], [0.434, 4.498, 15.546], [7.001, 9.343, 12.751], [8.74, 4.524, 18.35], [2.502, 1.806, 16.455], [7.531, 2.078, 17.353], [3.665, 1.175, 14.683], [8.915, 2.606, 19.717], [6.999, 6.822, 17.548], [0.166, 0.124, 12.972], [10.044, 1.246, 15.049], [7.529, 10.119, 17.369], [3.864, 3.266, 20.802], [0.238, 8.955, 20.88]]}, "notes_on_the_results": {"known_limit": "Where our DFT code holds a lanthanide's 4f shell in the core, it uses pslibrary's PAW files with an added f projector. That projector was set by agreement with VASP, so a repeat in VASP isn't wholly independent. "}, "run_times": ["melt and quench of 2 cells with the learned potential PET-MAD, 64 runs (164 atoms): 2,032 to 6,404 s each on 4 vCPUs (AMD EPYC, Intel Xeon).", "r²SCAN relaxation in our DFT code, 127 runs (164 atoms): 385 to 2,608 s each on 16 vCPUs (AMD EPYC, Intel Xeon).", "HSE06 single point in our DFT code, 4 runs (164 atoms): 927 to 1,540 s each on 16 vCPUs (AMD EPYC)."]}